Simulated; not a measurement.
{"material": "Ba2Pd", "space_group": "Pnma (62)", "method": "Plane-wave PAW DFT in our DFT code, on a perfect, fully ordered crystal, which may really be disordered, or stable only at another pressure or temperature. The main method, r²SCAN, relaxed it at 0 K within its space group, and searched its primitive cell for a lower electronic or magnetic state. Its Fermi surface is in r²SCAN, PBEsol, LAK (the meta-GGA of Lebeda, Aschebrock and Kümmel), HSE06 and r²SCAN with spin–orbit coupling, all from that structure and any moments, with no further search. Spin–orbit coupling is left out unless it's named. The interpolated bands were cut into sheets at a row of energies, for a thermal mean at 295 K, and Chambers's formula was summed over the electrons' semiclassical orbits on them, without magnetic breakdown. Except in any section on phonons, the scattering isn't calculated. Every state is assumed to have either the same mean free path λ or the same relaxation time, whose size then cancels from the weak-field Hall coefficient. In r²SCAN with spin–orbit coupling the sheets are the program's coarser ones, since the run with the usual ones failed. The Hall tensors for assumed scattering in r²SCAN with spin–orbit coupling, at 295 K, and any bands' parts of them, come instead from further runs, in which our own code summed the weak-field limit of Chambers's formula over the sheets' triangles, with no orbits. Those sheets were cut at the usual accuracy.", "definitions": "The Hall tensor R is that of E = (R B) × J, and is negative for electrons. Its mean is a third of its trace. The Hall density is 1/|eR|, from that mean, and counts the carriers only for a single round pocket. ρλ is the resistivity times an equal path, and its mean is that of the mean conductivity. The Hall mobility is the size of the mean R over the mean resistivity, so in an anisotropic metal it mixes directions. It's left out where the anisotropy is extreme, or puts it above the mobility for every choice of axes. The ballistic conductance is per area of the named plane. x lies along a, y in the plane of a and b, and z at right angles to both.", "tests": "Our tests, as shares of a Hall tensor's largest component (or of 0.5e-10 m³/C, if that is more), for assumed scattering: in the main method, finer meshes and sheets moved about 4,000 metals' tensors at 0 K by a median 0.3%, about one in 100 by over 10%, and the worst by 56%. Our own sum over the triangles stands in for the orbits where the usual sheets failed, where ρλ differs over tenfold between directions, or where the tensors at 0 and 295 K lie very far apart. In PBEsol, VASP with BoltzTraP2 repeated 131 cells of up to 8 atoms within a median 2.5% for equal paths and 5% for equal times, though a tenth were over about 20% off, and the worst 73%. The finer settings moved the mean transverse magnetoresistance at 100 T nm by a median 0.3% of itself and up to 20%, where it's over 0.001%. HSE06's k-mesh is twice as coarse as the others', and neither it nor the phonons' meshes were tested.", "lab_check": "Our Hall coefficients missed their lab check, which was fixed beforehand for equal paths. In 15 nonmagnetic compounds at room temperature, two of them silicides and none an aluminide, the main method's differed from the measured ones by a median 59%, with one sign wrong, and 5 of 14 elements' signs were wrong too. For equal times the compounds' differed by 57%, with no sign wrong. With the phonons' own scattering they differed by 39%, with no sign wrong, in the 14 that gave a value. Most of the measurements are of films or were read off figures, and three doubtful ones were left out. Other studies of three of our worst misses, which we looked for only afterwards, differ from those used by up to tenfold and lie nearer to ours, so these figures may overstate our errors up to twofold.", "series": ["The Ba–Pd system: Hall coefficients"], "doubts": ["Some of these results are doubtful; see the notes after them."], "with_the_phonons'_scattering": "Its phonons weren't calculated, so its stability is unchecked too.", "Hall_coefficient_at_295_K_for_assumed_scattering_1e-10_m3_C": {"r²SCAN": {"equal_mean_free_paths": {"field along a": 8.29, "field along b": 7.93, "field along c": 2.71, "mean": 6.31}, "equal_relaxation_times": {"field along a": 27.1, "field along b": 9.65, "field along c": 7.93, "mean": 14.9}}, "PBEsol": {"equal_mean_free_paths": {"field along a": 7.72, "field along b": 8.11, "field along c": 3.37, "mean": 6.4}, "equal_relaxation_times": {"field along a": 34.9, "field along b": 12.1, "field along c": 11.9, "mean": 19.6}}, "LAK": {"equal_mean_free_paths": {"field along a": 8.49, "field along b": 7.77, "field along c": 2.64, "mean": 6.3}, "equal_relaxation_times": {"field along a": 25.2, "field along b": 8.56, "field along c": 5.8, "mean": 13.2}}, "HSE06": {"equal_mean_free_paths": {"field along a": 10.9, "field along b": 10.7, "field along c": 3.18, "mean": 8.26}, "equal_relaxation_times": {"field along a": 37.8, "field along b": 14.0, "field along c": 10.1, "mean": 20.6}}, "r²SCAN with spin–orbit coupling": {"equal_mean_free_paths": {"field along a": 8.66, "field along b": 7.48, "field along c": 2.5, "mean": 6.22}, "equal_relaxation_times": {"field along a": 26.6, "field along b": 8.7, "field along c": 7.18, "mean": 14.1}}}, "its_mean_for_equal_paths": {"sign": "All 5 methods with a value have it positive, though they share that assumption.", "range_across_methods_1e-10_m3_C": 2.04, "as_percent_of_their_mean_size": 30.0}, "from_that_mean": {"r²SCAN": {"sign": "as of holes", "Hall_density_1e22_per_cm3": 0.989, "Hall_density_per_atom": 0.376, "Hall_mobility_for_each_nm_of_path_cm2_V_s": 1.89}, "PBEsol": {"sign": "as of holes", "Hall_density_1e22_per_cm3": 0.975, "Hall_density_per_atom": 0.37, "Hall_mobility_for_each_nm_of_path_cm2_V_s": 1.78}, "LAK": {"sign": "as of holes", "Hall_density_1e22_per_cm3": 0.99, "Hall_density_per_atom": 0.376, "Hall_mobility_for_each_nm_of_path_cm2_V_s": 1.94}, "HSE06": {"sign": "as of holes", "Hall_density_1e22_per_cm3": 0.756, "Hall_density_per_atom": 0.287, "Hall_mobility_for_each_nm_of_path_cm2_V_s": 2.3}, "r²SCAN with spin–orbit coupling": {"sign": "as of holes", "Hall_density_1e22_per_cm3": 1.0, "Hall_density_per_atom": 0.381, "Hall_mobility_for_each_nm_of_path_cm2_V_s": 1.82}}, "by_band_in_r²SCAN_for_equal_paths": {"about": "The bands near the Fermi level, upwards in energy, but for those with next to no part. Two that a screw axis sticks together on a face of the zone count as one.", "bands": [{"percent_of_the_conductivity": 0.0, "part_of_the_mean_Hall_coefficient_1e-10_m3_C": 0.009}, {"percent_of_the_conductivity": 58.6, "part_of_the_mean_Hall_coefficient_1e-10_m3_C": 12.2}, {"percent_of_the_conductivity": 41.4, "part_of_the_mean_Hall_coefficient_1e-10_m3_C": -5.9}, {"percent_of_the_conductivity": 0.0, "part_of_the_mean_Hall_coefficient_1e-10_m3_C": -0.006}]}, "magnetoresistance": {"about": "The rise of the resistivity in a field, in % and to no finer than 0.001, for equal paths. It depends only on the field times the path. A mean is over fields and currents along x, y and z. These values have no lab check.", "transverse_mean": {"r²SCAN": {"100 T nm": 2.9, "1000 T nm": 65.0}, "PBEsol": {"100 T nm": 3.3, "1000 T nm": 74.0}, "LAK": {"100 T nm": 2.9, "1000 T nm": 64.0}, "HSE06": {"100 T nm": 3.0, "1000 T nm": 68.0}, "r²SCAN with spin–orbit coupling": {"100 T nm": 3.4, "1000 T nm": 86.0}}, "longitudinal_mean": {"r²SCAN": {"100 T nm": 1.3, "1000 T nm": 24.0}, "PBEsol": {"100 T nm": 1.4, "1000 T nm": 20.0}, "LAK": {"100 T nm": 1.3, "1000 T nm": 26.0}, "HSE06": {"100 T nm": 1.3, "1000 T nm": 21.0}, "r²SCAN with spin–orbit coupling": {"100 T nm": 1.1, "1000 T nm": 19.0}}, "in_r²SCAN_at_100_T_nm": {"field along x": {"current along x": 0.71, "current along y": 2.3, "current along z": 4.8}, "field along y": {"current along x": 1.9, "current along y": 0.84, "current along z": 3.3}, "field along z": {"current along x": 2.7, "current along y": 2.5, "current along z": 2.4}}}, "Fermi_surface": {"r²SCAN": {"rho_lambda_1e-16_ohm_m2": {"along a": 25.5, "along b": 29.3, "along c": 60.9, "mean": 33.4}, "mean_speed_1e5_m_s": 3.24, "ballistic_conductance_1e15_S_m2": {"(001)": 0.147, "(100)": 0.255, "(010)": 0.238, "(110)": 0.257, "(101)": 0.23, "(011)": 0.221, "(111)": 0.243}}, "PBEsol": {"rho_lambda_1e-16_ohm_m2": {"along a": 27.2, "along b": 34.1, "along c": 58.0, "mean": 36.0}, "mean_speed_1e5_m_s": 3.04, "ballistic_conductance_1e15_S_m2": {"(001)": 0.145, "(100)": 0.237, "(010)": 0.21, "(110)": 0.23, "(101)": 0.218, "(011)": 0.198, "(111)": 0.22}}, "LAK": {"rho_lambda_1e-16_ohm_m2": {"along a": 25.6, "along b": 27.3, "along c": 60.3, "mean": 32.5}, "mean_speed_1e5_m_s": 3.28, "ballistic_conductance_1e15_S_m2": {"(001)": 0.151, "(100)": 0.255, "(010)": 0.25, "(110)": 0.268, "(101)": 0.232, "(011)": 0.232, "(111)": 0.252}}, "HSE06": {"rho_lambda_1e-16_ohm_m2": {"along a": 28.1, "along b": 32.9, "along c": 56.6, "mean": 35.9}, "mean_speed_1e5_m_s": 3.56, "ballistic_conductance_1e15_S_m2": {"(001)": 0.15, "(100)": 0.226, "(010)": 0.213, "(110)": 0.235, "(101)": 0.216, "(011)": 0.2, "(111)": 0.224}}, "r²SCAN with spin–orbit coupling": {"rho_lambda_1e-16_ohm_m2": {"along a": 26.1, "along b": 29.5, "along c": 65.1, "mean": 34.2}, "mean_speed_1e5_m_s": 3.14, "ballistic_conductance_1e15_S_m2": {"(001)": 0.138, "(100)": 0.249, "(010)": 0.234, "(110)": 0.252, "(101)": 0.224, "(011)": 0.218, "(111)": 0.238}}}, "at_0_K": {"Hall_coefficient_1e-10_m3_C": {"r²SCAN": {"equal_mean_free_paths": {"field along a": 8.64, "field along b": 8.81, "field along c": 2.98, "mean": 6.81}, "equal_relaxation_times": {"field along a": 30.1, "field along b": 9.93, "field along c": 8.22, "mean": 16.1}}}, "largest_change_of_a_component_with_finer_meshes_and_sheets_in_r²SCAN": {"equal_mean_free_paths": {"1e-10_m3_C": 0.046, "percent_of_the_largest_component": 0.5}, "equal_relaxation_times": {"1e-10_m3_C": 0.089, "percent_of_the_largest_component": 0.3}}}, "copper_calculated_likewise": {"Hall_coefficient_at_295_K_1e-10_m3_C": {"with_the_phonons'_scattering": {"r²SCAN": -0.399, "PBEsol": -0.389, "RPBE": -0.477}, "equal_mean_free_paths": {"r²SCAN": -0.357, "PBEsol": -0.358, "LAK": -0.35, "HSE06": -0.375}, "equal_relaxation_times": {"r²SCAN": -0.452, "PBEsol": -0.453, "LAK": -0.444, "HSE06": -0.472}}, "transverse_magnetoresistance_at_100_T_nm_percent": {"r²SCAN": 0.027, "PBEsol": 0.027, "LAK": 0.027, "HSE06": 0.028}}, "structure_in_r²SCAN": {"conventional_cell": {"lengths_A": [8.3278, 5.1573, 10.6116], "angles_deg": [90.0, 90.0, 90.0]}, "primitive_vectors_A": [[8.3278, 0.0, 0.0], [0.0, 5.1573, 0.0], [0.0, 0.0, 10.6116]], "fractional_sites": [["Ba", 0.005, 0.25, 0.1568], ["Ba", 0.495, 0.75, 0.6568], ["Ba", 0.995, 0.75, 0.8432], ["Ba", 0.505, 0.25, 0.3432], ["Ba", 0.3629, 0.25, 0.9141], ["Ba", 0.1371, 0.75, 0.4141], ["Ba", 0.6371, 0.75, 0.0859], ["Ba", 0.8629, 0.25, 0.5859], ["Pd", 0.2602, 0.25, 0.5837], ["Pd", 0.2398, 0.75, 0.0837], ["Pd", 0.7398, 0.75, 0.4163], ["Pd", 0.7602, 0.25, 0.9163]]}, "notes_on_the_results": {"doubts": ["In r²SCAN its ρλ differs 2.4-fold between directions, so a polycrystal's Hall coefficient can lie far from this mean."]}, "run_times": ["r²SCAN relaxation of the crystal, with a search for lower electronic states, in our DFT code (12 atoms): 478 s on 32 vCPUs (AMD EPYC 9755).", "r²SCAN Fermi sheets at 295 K, with their orbits in a magnetic field, in our DFT code (12 atoms): 327 s on 16 vCPUs (Intel Xeon).", "r²SCAN Fermi sheets at 0 K, with their orbits in a magnetic field, in our DFT code, 2 runs (12 atoms): 60 to 71 s each on 16 vCPUs (AMD EPYC, Intel Xeon).", "PBEsol Fermi sheets at 295 K, with their orbits in a magnetic field, in our DFT code (12 atoms): 529 s on 16 vCPUs (Intel Xeon).", "LAK Fermi sheets at 295 K, with their orbits in a magnetic field, in our DFT code (12 atoms): 229 s on 16 vCPUs (AMD EPYC).", "HSE06 Fermi sheets at 295 K, with their orbits in a magnetic field, in our DFT code (12 atoms): 246 s on 16 vCPUs (AMD EPYC).", "r²SCAN with spin–orbit coupling Fermi sheets at 295 K, with their orbits in a magnetic field, in our DFT code, in which at least one calculation stopped for want of memory: 242 s on 16 vCPUs (Intel Xeon).", "r²SCAN with spin–orbit coupling Fermi sheets at 295 K, with their orbits in a magnetic field, in our DFT code (12 atoms): 110 s on 16 vCPUs (AMD EPYC).", "r²SCAN with spin–orbit coupling Fermi sheets at 295 K, for the sum over their triangles, in our DFT code, 2 runs (12 atoms): 130 to 826 s each on 16 vCPUs (AMD EPYC, Intel Xeon)."]}